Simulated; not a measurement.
{"formula": "Ba2NiUS5", "space_group": "Cmc2_1", "property": "orbital make-up of the electronic states", "method": {"name": "r²SCAN+rVV10, with Löwdin's projections of the states", "program": "our DFT code", "known_error": "In our tests on 61 crystals, our DFT code and VASP agreed within 0.05 eV on a centre and 1 point on a share nine times in ten, but another choice of orbitals often changes a share by 10 to 60% of itself, and typically moves a centre by 0.1 eV, or by 0.3 for an early metal's d and 0.7 for a metal's p."}, "notes": ["Our DFT code projects the states on free atoms' orbitals, made orthogonal by Löwdin's method, and our own script averages over energy, so counts and shares are approximate.", "A shell's centre is the mean energy of the middle 80% of its filled states, over all its element's atoms, and its marks are the means around their 10% and 90% points. Its count includes its share of the bonds, so a formally empty shell has one too.", "Energies are from the Fermi level, and states are counted down to −12 eV, or −17 for Ba 5p, U 6d and S 3p. A shell may have gaps between its marks, so its centre is a mean and needn't be a level. Weight in a distant band can pull a mark far out, and the centre too.", "In reality the 5f states of U are much changed by spin–orbit coupling and by correlation, which are left out, so their figures are only a rough guide.", "Densities of states are of both spins, and are converged to about 5%, except beside narrow peaks and in dips. Those at the Fermi level are averaged over about 0.1 eV, so beside a steep edge they take in its tail.", "The rest of the states lies in shells that aren't named, such as most elements' outer s, or in no orbital, as between the atoms. Most metals' empty p shells aren't projected on, so their neighbours' counts and shares take in part of that weight.", "The empty d shell of Ba is projected on for the shares, and not for the counts.", "The d shells of Ba and U are wide enough to take in part of the neighbours' states, so their weight in the filled states and at the Fermi level can be too high.", "These states are calculated without spin–orbit coupling, which would split Ba 5p.", "The remaining notes are on the crystal's structure and ground state.", "A partly filled 5f shell has several states in r²SCAN, and a calculation can end in one that is up to 0.1 eV per atom above the lowest, with another gap and another ranking of the magnetic orders.", "The ground state's moments on uranium are the spins alone, without the orbital moments that spin–orbit coupling brings. The real moments on uranium, and their order, may be quite different, or they may vanish.", "r²SCAN puts the filled 5f levels of uranium too high and the empty ones too low, which can close a gap.", "Without a U, r²SCAN+rVV10 can turn an insulating sulfide or selenide with moments into a metal, as r²SCAN did GaV₄S₈ in our tests, though most such metals had no gap in HSE06 either.", "r²SCAN+rVV10 can give a metal moments that are too large, or that the real one lacks, and can choose the wrong order."], "caution": "The crystal's structure or ground state is in some doubt; see the notes after the results.", "structure": {"cell": {"a": 4.142, "b": 17.337, "c": 12.765}, "sites": [["Ba", "4a", 0, 0.1212, 0], ["Ba", "4a", 0, 0.1148, 0.3594], ["Ni", "4a", 0, 0.4423, 0.0978], ["U", "4a", 0, 0.1922, 0.6883], ["S", "4a", 0, 0.0401, 0.6738], ["S", "4a", 0, 0.3132, 0.0468], ["S", "4a", 0, 0.3021, 0.3269], ["S", "4a", 0, 0.3423, 0.6799], ["S", "4a", 0, 0.5002, 0.9397]], "relaxed_in": "r²SCAN+rVV10", "starting_structure": "a calculated one from the Alexandria database"}, "values": {"filled_shells": {"Ba 5p": {"electrons_per_atom": 6.0, "centre_eV": -12.96, "lower_mark_eV": -13.8, "upper_mark_eV": -11.7}, "Ni 3d": {"electrons_per_atom": 8.5, "centre_eV": -2.86, "lower_mark_eV": -4.7, "upper_mark_eV": -1.1}, "U 6d": {"electrons_per_atom": 2.5, "centre_eV": null, "lower_mark_eV": null, "upper_mark_eV": -2.4}, "U 5f": {"electrons_per_atom": 2.9, "centre_eV": -1.33, "lower_mark_eV": -3.1, "upper_mark_eV": -0.4}, "S 3p": {"electrons_per_atom": 4.9, "centre_eV": -3.08, "lower_mark_eV": -4.7, "upper_mark_eV": -1.6}}, "states_at_the_fermi_level_per_eV_per_atom": 0.26, "mean_states_per_eV_per_atom_in_ranges_from_the_fermi_level": {"−1.5 to 0 eV": 0.4, "−0.3 to 0 eV": 0.16, "0 to 0.3 eV": 0.5, "0 to 1.5 eV": 0.72}, "shares_at_the_fermi_level_percent": {"Ni 3d": 44, "U 5f": 31, "S 3p": 15, "U 6d": 4, "Ba 5d": 3, "the rest": 3}, "states_at_the_fermi_level_per_eV_per_atom_of_its_element": {"Ba 5d": 0.036, "Ni 3d": 1.02, "U 6d": 0.084, "U 5f": 0.73, "S 3p": 0.068}}, "ground_state": {"method": "r²SCAN+rVV10", "program": "our DFT code", "energy_above_hull_meV_per_atom": 20, "magnetic_order": "antiferromagnetic", "kind_of_order_is_decided_in_this_method": false}, "notes_on_the_results": {"notes": ["Part of U 6d lies far down, among the s bands, which pull its lower mark down to −13.3 eV, and can pull its centre too, which comes out at −5.35 eV, so neither is given as a value.", "Within 1.5 eV of the Fermi level the density of states, per eV and atom and averaged over about 0.1 eV, is highest (1.71) at +1.35 eV. Within 1.5 eV of the Fermi level it is lowest (0.094) at −0.25 eV.", "The remaining notes are on the crystal's structure and ground state.", "The magnetic order is undecided, since the lowest states are too close to rank with confidence."]}, "run_times": {"this_property": ["Our DFT code, r²SCAN+rVV10 single point with density of states, 2 runs (36 atoms, 81 k-points, 384-point k-mesh for the density of states, spin-polarised): 19 to 25 min each on 16 vCPUs (Intel Xeon).", "Of these, the runs added for the analysis of the shells (methods run: r²SCAN+rVV10) used 6.7 vCPU-hours.", "Of these, the runs added for the analysis of the Fermi level (methods run: r²SCAN+rVV10) used 5.2 vCPU-hours.", "A calculation may also rest on runs that weren't added for it."]}}